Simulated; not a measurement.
{"molecule": "MoCl5(NCO)", "what": "The cross section and rate for the ionisation of pentachloro(isocyanato)molybdenum by electrons, with its polarisability, in the gas", "formula": "CCl5MoNO", "ligands": {"NCO": "isocyanato"}, "about": "Each species is calculated as one molecule in vacuum, in its lowest form found. Molecules are chosen to fill series, and some have never been made.", "series": ["The ions of MoCl5X, in the gas"], "method": {"structure": "The lowest form found of the neutral, a singlet, from starts that the learned potential OrbMol-v2 proposed. It was relaxed in ωB97X-D3(BJ), in PySCF.", "cross_section": "The binary-encounter-Bethe (BEB) model of Kim and Rudd (Phys. Rev. A 50, 3954), a formula with no fitted constant, on the binding and kinetic energies of Hartree–Fock orbitals from PySCF 2.15.1. Those are in def2-TZVP. The level with the largest share (85%) of the orbital that ωB97X-D3(BJ)'s ion lacks is moved to ωB97M-V's vertical ionisation energy, as is any that lies above that, and the others keep Hartree–Fock's energies, which are often too deep. The rates depend strongly on those levels, so they're rougher than the peak. It's the total over all the ions that a collision gives, but leaves out excitation followed by autoionisation. Orbitals of like energies are listed together. Atoms beyond Ne have that basis uncontracted, and SBKJC core potentials, after Huo and Kim (Chem. Phys. Lett. 319, 576). Ionisation from those cores is left out.", "on_G₀W₀'s_levels": "The same sum, on ωB97X-D3(BJ)'s orbitals in that basis, with their binding energies from PySCF's G₀W₀ (density-fitted, by analytic continuation), and with no level moved. Each estimates a band of the photoelectron spectrum, without spin–orbit coupling, though beyond about 20 eV a real band often breaks up into satellites. Levels that DFT puts deeper than 40 eV only keep DFT's energies, and are marked so. A level's make-up is Löwdin's, in the free atoms' orbitals.", "dipole_and_polarisability": "ωB97M-V without its VV10 term, in PySCF, with all electrons in x2c-TZVPPall and diffuse functions. The polarisability is the electronic part alone, from the dipole in small static fields."}, "checks_against_measurements": ["On 1 measured peak cross section of a transition metal's compound, BEB on Hartree–Fock's levels is off by 0.30 Å² (2.0%), but that is too few to judge. BEB on G₀W₀'s levels is off by 9.7%.", "The rates, and the cross sections away from the peak, aren't checked.", "On 23 measured first photoelectron bands of transition metals' compounds (mostly closed shells), G₀W₀ is off by a mean of 0.25 eV (2.6%) and at most 0.7 eV, which passes the limit of 5% that was set beforehand. Their deeper levels aren't checked.", "On 16 measured polarisabilities (of hydrides, halides, three metallocenes and OsO4), ωB97M-V is off by a mean of 0.31 Å³ (3.6%), which passes the limit of 6% that was set beforehand, as do its trends. It had no case like this one, so this counts as unchecked."], "vertical_ionisation_energy_eV": {"ωB97M-V": 10.86, "PBE0-D3(BJ)": 10.54, "r²SCAN-D4": 10.25, "B2GP-PLYP-D3(BJ)": 10.67}, "Hartree–Fock_orbitals_[binding_eV,kinetic_eV,electrons]": [[12.1, 26.4, 2], [12.2, 30.0, 2, "moved to the ionisation energy"], [12.3, 31.0, 2], [12.6, 29.8, 4], [13.0, 30.3, 4], [13.1, 24.8, 2], [13.4, 28.8, 2], [14.8, 27.3, 4], [15.5, 27.8, 2], [16.0, 24.4, 2], [16.0, 31.6, 4], [16.8, 26.6, 2], [17.3, 33.2, 2], [19.1, 46.0, 4], [20.9, 63.1, 2], [22.3, 61.6, 2], [30.0, 16.3, 8], [30.9, 14.5, 2], [35.2, 59.4, 2], [41.6, 76.0, 2], [58.0, 51.2, 6], [89.9, 33.7, 2], [311.8, 435.9, 2], [425.5, 601.8, 2], [562.6, 794.5, 2]], "BEB_cross_section_Å²": {"12 eV": 0.128, "15 eV": 1.91, "20 eV": 6.74, "30 eV": 14.0, "50 eV": 20.3, "70 eV": 21.9, "100 eV": 21.6, "200 eV": 17.3, "500 eV": 10.2, "1000 eV": 6.23}, "its_peak": {"eV": 78, "Å²": 22.0}, "BEB_rate_coefficient_for_Maxwellian_electrons_m³_per_s": {"kT = 2 eV": {"value": 2.6e-16, "with_the_methods'_highest_and_lowest_ionisation_energies": [2.6e-16, 3e-16]}, "kT = 3 eV": {"value": 2.9e-15, "with_the_methods'_highest_and_lowest_ionisation_energies": [2.9e-15, 3e-15]}, "kT = 5 eV": {"value": 2.3e-14, "with_the_methods'_highest_and_lowest_ionisation_energies": [2.3e-14, 2.4e-14]}, "kT = 10 eV": {"value": 1.4e-13, "with_the_methods'_highest_and_lowest_ionisation_energies": [1.4e-13, 1.4e-13]}}, "on_G₀W₀'s_levels": {"G₀W₀_levels_[binding_eV,kinetic_eV,electrons,make-up]": [[10.9, 26.8, 2, "100% Cl 3p"], [11.0, 31.4, 4, "85% Cl 3p"], [11.6, 31.5, 6, "80% Cl 3p"], [11.7, 25.2, 2, "97% Cl 3p"], [11.7, 29.8, 2, "83% Cl 3p"], [12.0, 30.2, 2, "83% Cl 3p"], [13.2, 27.8, 4, "84% Cl 3p"], [13.7, 28.3, 2, "83% Cl 3p"], [14.2, 25.7, 2, "64% Cl 3p, 36% Mo 4d"], [14.2, 34.0, 4, "46% Cl 3p, 32% Mo 4d"], [14.8, 26.6, 2, "75% Cl 3p"], [15.0, 33.6, 2, "55% Cl 3p, 36% Mo 4d"], [16.9, 45.6, 4, "38% O 2p, 34% C 2p"], [18.0, 66.8, 2, "54% O 2p"], [18.9, 59.4, 2, "35% N 2p"], [24.7, 16.2, 4, "97% Cl 3s"], [25.1, 16.6, 4, "88% Cl 3s"], [25.6, 14.6, 2, "79% Cl 3s"], [29.4, 60.9, 2, "45% N 2s, 26% C 2p"], [35.2, 77.3, 2, "55% O 2s"], [50.9, 50.8, 6, "98% Mo 4p", "DFT's"], [78.3, 33.6, 2, "97% Mo 4s", "DFT's"], [284.8, 435.2, 2, "99% C 1s", "DFT's"], [394.1, 601.2, 2, "100% N 1s", "DFT's"], [525.9, 793.7, 2, "100% O 1s", "DFT's"]], "BEB_cross_section_Å²": {"12 eV": 0.516, "15 eV": 3.72, "20 eV": 10.0, "30 eV": 18.5, "50 eV": 25.3, "70 eV": 26.6, "100 eV": 25.8, "200 eV": 20.3, "500 eV": 11.9, "1000 eV": 7.17}, "its_peak": {"eV": 72, "Å²": 26.7}, "BEB_rate_coefficient_for_Maxwellian_electrons_m³_per_s": {"kT = 2 eV": 5.1e-16, "kT = 3 eV": 4.8e-15, "kT = 5 eV": 3.4e-14, "kT = 10 eV": 1.8e-13}, "agreement": "Its first level, at 10.92 eV, is within 1% of ωB97M-V's vertical ionisation energy without its spin–orbit shift. Its peak is 21% above that on Hartree–Fock's levels, and its rate at kT = 3 eV is 69% above theirs."}, "in_ωB97M-V": {"dipole_moment_D": 1.03, "mean_polarisability_Å³": 24.3}, "atoms_in_ωB97X-D3(BJ)_Å": "Mo 0.000 0.000 0.000; Cl -1.099 0.078 -1.974; Cl -1.387 -1.522 0.937; Cl -1.369 1.614 0.825; Cl 1.246 -1.742 -0.752; Cl 1.423 1.547 -0.947; O 2.976 1.155 2.631; C 2.077 0.679 2.086; N 1.126 0.163 1.534", "run_times": ["ωB97X-D3(BJ) relaxations of a neutral species, with its vibrations, and its single points in four functionals and with spin–orbit coupling, and its ions at that structure, its Hartree–Fock orbitals and its dipole in small fields, in PySCF (9 atoms): 3,275 s on 8 vCPUs (Intel Xeon).", "ωB97X-D3(BJ) single points of a neutral and its cation, with the neutral's Hartree–Fock orbitals and G0W0 levels, in PySCF (9 atoms): 522 s on 8 vCPUs (AMD EPYC)."]}